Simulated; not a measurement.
{"formula": "LuVO4", "space_group": "I4_1/a", "property": "shifts of the vibrations at Γ with pressure", "method": {"name": "harmonic modes at Γ, from force constants by perturbation theory in r²SCAN, in cells with 2% less and more volume, with the shape and atoms relaxed", "program": "The DFT code, with our own scripts for the modes and their slopes", "known_error": "In our tests on 14 insulators without moments, half of 62 measured slopes, all under 10 cm⁻¹ per GPa, were met within 0.4, and nine in ten within 1.1."}, "notes": ["A Grüneisen parameter is −d ln ν/d ln V, and a slope is that times the frequency over the bulk modulus, both at zero pressure and 0 K.", "In our tests, two codes' Grüneisen parameters differed by up to 0.15 for lines above 170 cm⁻¹, and mostly by up to 0.4 for those from 90 to 150, and none under 90 was compared. For a line near 90 cm⁻¹ that pressure softens fast, they were −5.9 and −4.4.", "Polar modes are taken at their transverse frequencies.", "The remaining notes are on the crystal's structure and ground state.", "A real form can lie above another if it is made at high pressure or temperature. DFT can also misrank two forms, as r²SCAN puts rutile above anatase, and hcp Co above bcc.", "In our tests on thirteen oxides of pentavalent V, the gap in r²SCAN was from 13% narrower than the measured one to 30% wider, and more often wider."], "structure": {"origin_choice": 2, "cell": {"a": 4.97, "c": 10.992}, "sites": [["Lu", "4a", 0, 0.25, 0.125], ["V", "4b", 0, 0.25, 0.625], ["O", "16f", 0.1502, 0.006, 0.2938]], "relaxed_in": "r²SCAN", "starting_structure": "a calculated one from the Materials Project"}, "values": {"highest_mode_slope_cm-1_per_GPa": 3.3, "highest_mode_gruneisen_parameter": 0.65, "least_gruneisen_parameter_of_modes_from_50_cm-1": -0.43, "modes": [{"frequency_cm-1": 114, "symmetry": "Eg", "allowed_in": "Raman", "gruneisen_parameter": 1.9, "slope_cm-1_per_GPa": 1.3, "kinetic_energy_and_motion": "Lu 96%"}, {"frequency_cm-1": 134, "symmetry": "Bg", "allowed_in": "Raman", "gruneisen_parameter": 1.9, "slope_cm-1_per_GPa": 1.6, "kinetic_energy_and_motion": "Lu 92%"}, {"frequency_cm-1": 167, "symmetry": "Eu", "allowed_in": "infrared", "gruneisen_parameter": 0.8, "slope_cm-1_per_GPa": 0.8, "kinetic_energy_and_motion": "O 65%, Lu 28%"}, {"frequency_cm-1": 171, "symmetry": "Au", "allowed_in": "infrared", "gruneisen_parameter": 3.1, "slope_cm-1_per_GPa": 3.2, "kinetic_energy_and_motion": "V 41%, Lu 36%, O 22%; shifts VO₄ groups"}, {"frequency_cm-1": 190, "symmetry": "Bg", "allowed_in": "Raman", "gruneisen_parameter": 1.32, "slope_cm-1_per_GPa": 1.5, "kinetic_energy_and_motion": "V 55%, O 38%; shifts VO₄ groups"}, {"frequency_cm-1": 214, "symmetry": "Eg", "allowed_in": "Raman", "gruneisen_parameter": 1.55, "slope_cm-1_per_GPa": 2.0, "kinetic_energy_and_motion": "O 58%, V 40%; shifts VO₄ groups"}, {"frequency_cm-1": 224, "symmetry": "Eu", "allowed_in": "infrared", "gruneisen_parameter": 1.21, "slope_cm-1_per_GPa": 1.6, "kinetic_energy_and_motion": "O 64%, V 24%"}, {"frequency_cm-1": 258, "symmetry": "Ag", "allowed_in": "Raman", "gruneisen_parameter": 0.94, "slope_cm-1_per_GPa": 1.5, "kinetic_energy_and_motion": "O 100%; turns VO₄ groups"}, {"frequency_cm-1": 265, "symmetry": "Au", "allowed_in": "infrared", "gruneisen_parameter": -0.43, "slope_cm-1_per_GPa": -0.7, "kinetic_energy_and_motion": "O 87%; bends VO₄ groups"}, {"frequency_cm-1": 325, "symmetry": "Bu", "allowed_in": "neither Raman nor infrared", "gruneisen_parameter": 0.33, "slope_cm-1_per_GPa": 0.7, "kinetic_energy_and_motion": "O 100%; turns VO₄ groups"}, {"frequency_cm-1": 336, "symmetry": "Eg", "allowed_in": "Raman", "gruneisen_parameter": 1.5, "slope_cm-1_per_GPa": 3.1, "kinetic_energy_and_motion": "O 78%, V 21%; turns VO₄ groups"}, {"frequency_cm-1": 350, "symmetry": "Ag", "allowed_in": "Raman", "gruneisen_parameter": 1.04, "slope_cm-1_per_GPa": 2.2, "kinetic_energy_and_motion": "O 100%; bends VO₄ groups"}, {"frequency_cm-1": 363, "symmetry": "Eu", "allowed_in": "infrared", "gruneisen_parameter": 1.16, "slope_cm-1_per_GPa": 2.5, "kinetic_energy_and_motion": "O 86%; bends VO₄ groups"}, {"frequency_cm-1": 376, "symmetry": "Bg", "allowed_in": "Raman", "gruneisen_parameter": 1.32, "slope_cm-1_per_GPa": 3.0, "kinetic_energy_and_motion": "O 95%; bends VO₄ groups"}, {"frequency_cm-1": 437, "symmetry": "Bg", "allowed_in": "Raman", "gruneisen_parameter": 0.84, "slope_cm-1_per_GPa": 2.2, "kinetic_energy_and_motion": "O 97%; bends VO₄ groups"}, {"frequency_cm-1": 449, "symmetry": "Eg", "allowed_in": "Raman", "gruneisen_parameter": 1.07, "slope_cm-1_per_GPa": 2.9, "kinetic_energy_and_motion": "O 93%; bends VO₄ groups"}, {"frequency_cm-1": 493, "symmetry": "Au", "allowed_in": "infrared", "gruneisen_parameter": 1.08, "slope_cm-1_per_GPa": 3.2, "kinetic_energy_and_motion": "O 96%; bends VO₄ groups"}, {"frequency_cm-1": 512, "symmetry": "Bu", "allowed_in": "neither Raman nor infrared", "gruneisen_parameter": 1.43, "slope_cm-1_per_GPa": 4.5, "kinetic_energy_and_motion": "O 100%; bends VO₄ groups"}, {"frequency_cm-1": 732, "symmetry": "Au", "allowed_in": "infrared", "gruneisen_parameter": 0.79, "slope_cm-1_per_GPa": 3.5, "kinetic_energy_and_motion": "O 72%, V 28%; stretches V–O antisymmetrically"}, {"frequency_cm-1": 744, "symmetry": "Eu", "allowed_in": "infrared", "gruneisen_parameter": 0.78, "slope_cm-1_per_GPa": 3.5, "kinetic_energy_and_motion": "O 63%, V 37%; stretches V–O antisymmetrically"}, {"frequency_cm-1": 764, "symmetry": "Eg", "allowed_in": "Raman", "gruneisen_parameter": 0.88, "slope_cm-1_per_GPa": 4.1, "kinetic_energy_and_motion": "O 69%, V 30%; stretches V–O antisymmetrically"}, {"frequency_cm-1": 819, "symmetry": "Bg", "allowed_in": "Raman", "gruneisen_parameter": 0.68, "slope_cm-1_per_GPa": 3.4, "kinetic_energy_and_motion": "O 68%, V 31%; stretches V–O antisymmetrically"}, {"frequency_cm-1": 826, "symmetry": "Bu", "allowed_in": "neither Raman nor infrared", "gruneisen_parameter": 0.66, "slope_cm-1_per_GPa": 3.3, "kinetic_energy_and_motion": "O 100%; stretches V–O symmetrically"}, {"frequency_cm-1": 843, "symmetry": "Ag", "allowed_in": "Raman", "gruneisen_parameter": 0.65, "slope_cm-1_per_GPa": 3.3, "kinetic_energy_and_motion": "O 100%; stretches V–O symmetrically"}], "bulk_modulus_GPa": 165, "percent_change_of_axes_for_1_percent_of_volume": {"a": 0.28, "c": 0.44}}, "measured": ["Measured on LuVO4 (I41/amd): bulk modulus 147 GPa (powder, high-pressure X-ray diffraction in methanol-ethanol)."], "ground_state": {"method": "r²SCAN", "program": "dft", "energy_above_hull_meV_per_atom": 21, "magnetic_order": "none"}, "notes_on_the_results": {"notes": ["A separate calculation of its harmonic spectrum, by frozen waves, found no imaginary mode at its own wavevectors.", "The remaining notes are on the crystal's structure and ground state.", "The crystal lies 21 meV per atom above another structure of this formula, a measured one (COD 9013518) in space group I4_1/amd."]}, "run_times": {"this_property": ["r²SCAN relaxation in a fixed cell, 3 runs (12 atoms, 288 k-points): from 5 s (1 step) to 10 s (4 steps) on 16 vCPUs (AMD EPYC), summing to 22 s.", "r²SCAN relaxation in a fixed cell, 2 runs (12 atoms, 288 k-points): 7 s (2 steps) and 11 s (3 steps) on 16 vCPUs (AMD EPYC).", "r²SCAN DFPT Γ-point phonons with their ground state, 3 runs (12 atoms, 128 k-points): 19 to 24 s each on 16 vCPUs (AMD EPYC), summing to 66 s.", "Together these used 28 vCPU-minutes."]}}